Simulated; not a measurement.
{"formula": "MnPd4PtAs", "space_group": "P4/mmm", "property": "magnetocrystalline anisotropy and orbital moments", "method": {"name": "r²SCAN with spin–orbit coupling, in the projected form, by second variation, summed by tetrahedra", "program": "dft", "known_error": "On 20 ferromagnetic metals in our tests, given their measured structures and orders, it had the measured easy direction for 16 and the anisotropy constant within a factor of two for 10, but another order can reverse its sign. r²SCAN has no unique form for spins that can tilt. On 60 random magnets with small cells, in the DFT code but with smearing, older PAW data and coarser k-meshes, the spin–orbit part in its multicollinear form, which we trust less, differed from the projected form's by a median of 21%, and had the other sign for 6. In the projected form, second variation came within 10% of self-consistent runs for 56 of the 58 of those that had both."}, "notes": ["With so heavy an element, second variation can be a third off a self-consistent result.", "The anisotropy is for 0 K, and includes the dipolar energy. We haven't tested the orbital moments against measurements.", "The remaining notes are on the crystal's structure and ground state.", "r²SCAN can give a metal moments that are too large, or that the real one lacks, and can choose the wrong order."], "values": {"anisotropy_constant_MJ_per_m3": -1.14, "anisotropy_energy_meV_per_magnetic_atom": -0.78, "easy_plane_at_right_angles_to": "c", "direction_is_clear_of_the_k_point_error": true, "field_that_turns_it_out_of_the_plane_T": 5.9, "spin_magnetisation_T": 0.49, "orbital_moments_μB": {"spins along c": {"Mn": 0.023, "Pt": 0.009}, "spins along a": {"Mn": 0.019, "Pt": 0.015}}}, "structure": {"cell": {"a": 3.953, "c": 6.989}, "sites": [["Mn", "1a", 0, 0, 0], ["Pd", "4i", 0, 0.5, 0.2824], ["Pt", "1c", 0.5, 0.5, 0], ["As", "1d", 0.5, 0.5, 0.5]], "relaxed_in": "r²SCAN", "starting_structure": "a calculated one from the Open Quantum Materials Database"}, "ground_state": {"method": "r²SCAN", "program": "dft", "energy_above_hull_meV_per_atom": 0, "magnetic_order": "ferromagnetic"}, "notes_on_the_results": {"notes": ["Spin–orbit coupling is added to the collinear state by second variation. In r²SCAN the spin moments within atomic spheres are Mn 4.24, Pd 0.06, Pt 0.14 μB.", "The spins lie in the plane at right angles to c. Along c they cost 0.78 meV per magnetic atom more, so K = −1.14 MJ/m³, to within about 0.03 from the k-points and how they are summed.", "In meV per magnetic atom, the energy along a less that along c is made of −0.73 from spin–orbit coupling in second variation with smearing, +0.01 from removing the smearing and −0.06 from the dipolar fields between the atoms (without a sample's shape). Half the change in each element's spin–orbit energy is Mn +0.25, Pd −0.11, Pt −0.97, As +0.00. That splits what two elements cause together equally between them, and would add up to the first part if second order were exact.", "Orbital moments are means over a site's atoms, projected on orthogonalised (Löwdin) atomic orbitals, in second variation, and positive where parallel to the atom's spin.", "As a magnet it has no easy axis, and so no magnetic hardness.", "The dipolar part is summed over the spin density of the run without spin–orbit coupling. It leaves out each atom's field on itself, taking an atom to be all the points that lie nearest to it.", "In its projected form, r²SCAN sees the spin density only along the direction that is being tested, so a tilt of the spins away from that direction has no exchange field.", "The finest k-mesh has 3,456 points. The directions' energies are summed on it by tetrahedra, which have no smearing but converge more slowly with the k-mesh. The density, the spin and orbital moments and the elements' shares have a Gaussian smearing of 0.1 eV. The PAW data and the cutoff, of 627 eV, are the defaults of the DFT code."]}, "run_times": {"this_property": ["r²SCAN single point (7 atoms, 432 k-points, spin-polarised): 34 s on 4 vCPUs (Intel Xeon).", "NumPy and SciPy, dipolar sum over the spin density: 5 s on 4 vCPUs (Intel Xeon).", "r²SCAN single point with force-theorem magnetic anisotropy, continued from the converged state (7 atoms, 432 k-points, 3,456-point k-mesh for the non-self-consistent bands, spin-polarised): 3.7 min on 4 vCPUs (Intel Xeon).", "Together these used 17 vCPU-minutes."]}}